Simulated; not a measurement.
{"material": "AlN with Cr on 41.7% of the cation sites, stress-free", "series": ["AlN with 20 X on cation sites, in a cell of 48 formula units, stress-free: the element X changes", "AlN with n Cr on cation sites, in a cell of 48 formula units, stress-free: the number n changes"], "method": "Plane-wave PAW DFT in our DFT code, with static nuclei, in a neutral periodic cell of 48 formula units, Al28Cr20N48. Structures were searched with the learned potential PET-MAD, which also proposed the steps, and relaxed on r²SCAN+rVV10's forces at the k-point (¼, ¼, ¼). Values in r²SCAN, PBEsol and LDA are each relaxed again in that functional, on its own lattice, and HSE06's are single points on the r²SCAN+rVV10 structures. Energies, gaps and charges are taken on four k-points that include Γ, after a search for lower electronic states, which also tries spin in the main method, and in the others if the gap is narrow. A gap is between the last filled and the first empty level there, a defect's included. The smooth cutoff is centred at 570 eV, or 510 eV in HSE06. The cell's size and c/a are free, and it keeps its hexagonal shape. The cations are in one fixed quasi-random arrangement. The moments of Cr start high and parallel, and there is no Hubbard U. The search for lower states seldom changes that order, though opposed moments can lie lower, and by unlike amounts in different structures. Coordinations are Hoppe's effective ones, with their weighted bond lengths. The dopants' and vacancies' sites aren't searched again in the reversed state, so it can differ in energy. Uniform reversal is a climbing elastic band on which the columns of atoms along c are held in step. The atoms are otherwise free. A barrier is its top over the starting state. That top wasn't tested for a second unstable direction, so a lower way may lie beside it. The polarisation is half the charge that a reversal moves along c, by Berry phases. Those phases, and the images' and the reversed state's energies, are at (¼, ¼, ¼). The steepest slope is the field along c at which the band's own path would run downhill throughout. Nothing is relaxed in a field, so it only estimates the intrinsic coercive field. Real films switch by nuclei and moving walls, at lower fields. The free path holds no atoms, and its barrier depends on the cell's size. It was searched with PET-MAD, on which its way between the saddles rests. The other methods have only the saddle that is highest in the main one.", "known_errors": ["The checks against measurements give mean differences, for r²SCAN+rVV10 unless another method is named. Our marks were set beforehand. A value's is in brackets, and changes between compositions or stresses have to be within 50% of their size, with 80% going the right way.", "The polarisation, against the remanent one of AlScN, AlBN, AlYN, AlGdN, GaScN and ZnMgO films: 7% off on 15 values (mark 10%); the changes are 37% off; 6 of 6 go the right way. This met our marks.", "The steepest slope of a uniform reversal's energy against its polarisation, in stress-free cells, against alloy films' coercive fields: 4.0 times as large on 9 values (mark 50%). This missed our marks. In clamped AlScN it's 6 times. Films switch by nuclei and moving walls.", "That slope's relative changes, against those of coercive fields: the changes are 39% off; 12 of 14 go the right way. This met our marks.", "Barriers have no measured values. Other dopants weren't checked, nor the effects of vacancies.", "VASP's r²SCAN+rVV10 differs by 1% on 6 barriers (of 228 meV per formula unit on average).", "In undoped crystals, on 24 barriers (of 409 meV per formula unit on average), the differences from the RPA are 3% for r²SCAN+rVV10, 4% for r²SCAN, 8% for PBEsol, 4% for LDA and 2% for HSE06.", "The free path is searched twice, the second time harder, and the lower sound one is kept. ", "Our DFT code warns that the Berry phases' mesh is coarse, but 2×2×4 k-points changed 7 polarisations by 0.2% at most.", "Another quasi-random arrangement of the dopants changed 12 uniform barriers by 4% on average, and 19 meV per formula unit at most."], "doubts": ["Some of these results are doubtful; see the notes after them."], "starting_state": {"r²SCAN+rVV10": {"a_A": 3.199, "c_A": 4.837, "c_over_a": 1.512, "mean_u": 0.3981, "least_and_most_buckling_of_a_column_A": [0.41, 0.54], "volume_per_cation_site_A3": 21.44, "by_element": {"Al": {"coordination": 4.0, "bond_A": 1.887, "bader_charge_e": 2.5}, "Cr": {"coordination": 4.0, "bond_A": 1.957, "bader_charge_e": 1.55}, "N": {"coordination": 3.9, "bond_A": 1.912, "bader_charge_e": -2.1}}, "moment_muB": 60.0}, "gap_eV": {"r²SCAN+rVV10": 0.02, "HSE06": 0.52}}, "uniform_reversal": {"by the layered hexagonal structure": {"motion": "Each buckled layer flattens, and buckles the other way.", "barrier_meV_per_formula_unit": {"r²SCAN+rVV10": 18.9, "r²SCAN": 26.8}, "HSE06_along_the_band": {"about": "The r²SCAN+rVV10 top is image 5, where the start is 0. HSE06 was run on each inner image whose r²SCAN+rVV10 energy over the start is positive and exceeds 80% of HSE06's at that top, and its highest counts as its top. Its own path wasn't relaxed.", "energy_by_image_meV_per_formula_unit": {"1": -2.0, "2": -2.4, "3": -1.0, "4": -0.1, "5": -1.9, "6": -11.6, "10": -10.5, "11": -6.7, "12": -8.4, "13": -11.1}}, "no_polarisation": {"r²SCAN+rVV10": "The gap falls under 0.15 eV on this route.", "r²SCAN": "The gap falls under 0.15 eV on this route.", "PBEsol": "The gap falls under 0.15 eV on this route.", "LDA": "The gap falls under 0.15 eV on this route."}, "reversed_state's_energy_meV_per_formula_unit": {"r²SCAN+rVV10": -3.4, "r²SCAN": -3.1, "PBEsol": -2.5, "LDA": 9.8}, "r²SCAN+rVV10": {"note": "A structure on the way lies below both polar states, so they're only metastable against it.", "images": {"energy_meV_per_formula_unit": [0.0, 0.7, 4.1, 9.6, 15.0, 17.5, 12.2, -1.2, -9.3, -0.7, 11.1, 14.1, 9.4, 3.3, -1.4, -3.4], "largest_force_left_eV_per_A": 0.08}}, "top": {"r²SCAN+rVV10": {"a_A": 3.307, "c_A": 4.356, "c_over_a": 1.317, "mean_u": 0.4521, "least_and_most_buckling_of_a_column_A": [0.17, 0.23], "volume_per_cation_site_A3": 20.63, "by_element": {"Al": {"coordination": 4.1, "bond_A": 1.906, "bader_charge_e": 2.51}, "Cr": {"coordination": 4.5, "bond_A": 1.997, "bader_charge_e": 1.57}, "N": {"coordination": 4.2, "bond_A": 1.939, "bader_charge_e": -2.12}}, "moment_muB": 60.0}, "gap_eV": {"r²SCAN+rVV10": 0.0, "HSE06": 0.6}}}}, "lowest_free_path_found": {"search": "PET-MAD relaxed 10 paths, towards 1 reversed state. The one that was kept, by its r²SCAN+rVV10 top, began as the route by the layered hexagonal structure, taken as a moving front. It has 1 high summit in PET-MAD, of which r²SCAN+rVV10 refined 1.", "barrier_meV_per_formula_unit": null}, "changes": {"from": "AlN, stress-free", "the barrier to uniform reversal by the layered hexagonal structure, in meV per formula unit": {"r²SCAN+rVV10": -207.3, "r²SCAN": -208.0, "methods_agree_on_the_sign": "yes among these, but there is no value in PBEsol and LDA"}}, "r²SCAN+rVV10_structure_at_the_top_by_the_layered_hexagonal_structure": {"cell_A": [[9.921, 0.0, 0.0], [0.0, 11.456, 0.0], [0.0, 0.0, 8.713]], "fractional_positions": {"Al": "0.0009 0.0022 0.9934; 0.1650 0.2412 0.9946; 0.9940 0.0037 0.4853; 0.1598 0.2480 0.4825; 0.9939 0.1674 0.7431; 0.1522 0.4085 0.7484; 0.0015 0.6746 0.2477; 0.1667 0.9196 0.2409; 0.9937 0.4997 0.4929; 0.0020 0.6695 0.7236; 0.1640 0.9201 0.7332; 0.3376 0.1624 0.2510; 0.4956 0.4082 0.2487; 0.5062 0.2452 0.5025; 0.5033 0.7501 0.9980; 0.5056 0.9211 0.2400; 0.5065 0.9152 0.7337; 0.8375 0.2544 0.9977; 0.6749 0.0057 0.4961; 0.8318 0.2532 0.4794; 0.6767 0.1684 0.7513; 0.8313 0.4166 0.7464; 0.6601 0.4978 0.9866; 0.8338 0.9179 0.2347; 0.6690 0.5007 0.4892; 0.8312 0.7538 0.4935; 0.6702 0.6676 0.7464; 0.8374 0.9191 0.7423", "Cr": "0.9981 0.1679 0.2311; 0.1544 0.4116 0.2240; 0.9993 0.5101 0.9780; 0.1717 0.7521 0.9823; 0.1764 0.7526 0.4856; 0.3368 0.9988 0.9789; 0.4956 0.2481 0.9712; 0.3358 0.9909 0.4862; 0.3271 0.1679 0.7228; 0.4959 0.4204 0.7253; 0.3275 0.4951 0.9828; 0.3365 0.6596 0.2347; 0.3206 0.4925 0.4856; 0.5059 0.7527 0.4757; 0.3441 0.6614 0.7329; 0.6670 0.9994 0.9772; 0.6649 0.1676 0.2236; 0.8324 0.4234 0.2267; 0.8393 0.7522 0.9791; 0.6718 0.6634 0.2260", "N": "0.0004 0.9967 0.2146; 0.1757 0.2386 0.2184; 0.9943 0.1668 0.4561; 0.1488 0.4119 0.4525; 0.9979 0.0044 0.7119; 0.1493 0.2507 0.7063; 0.9968 0.1669 0.9700; 0.1556 0.4016 0.9724; 0.9967 0.5157 0.2030; 0.1656 0.7548 0.2134; 0.9948 0.6661 0.4725; 0.1543 0.9224 0.4641; 0.9955 0.5001 0.7188; 0.1660 0.7546 0.7112; 0.0044 0.6750 0.9492; 0.1634 0.9236 0.9597; 0.3364 0.9988 0.2140; 0.4920 0.2479 0.2054; 0.3354 0.1713 0.4744; 0.5047 0.4104 0.4726; 0.3375 0.9910 0.7124; 0.5122 0.2413 0.7237; 0.3232 0.1640 0.9501; 0.4983 0.4182 0.9513; 0.3303 0.4867 0.2115; 0.5036 0.7561 0.2223; 0.3407 0.6580 0.4601; 0.5182 0.9234 0.4635; 0.3105 0.4901 0.7115; 0.5156 0.7538 0.7034; 0.3443 0.6678 0.9635; 0.5011 0.9081 0.9597; 0.6692 0.9978 0.2037; 0.8304 0.2531 0.2194; 0.6682 0.1671 0.4573; 0.8323 0.4190 0.4570; 0.6726 0.0039 0.7209; 0.8340 0.2532 0.7090; 0.6791 0.1731 0.9730; 0.8265 0.4163 0.9704; 0.6526 0.4929 0.2114; 0.8417 0.7554 0.2067; 0.6762 0.6643 0.4535; 0.8321 0.9179 0.4619; 0.6772 0.5063 0.7132; 0.8330 0.7535 0.7169; 0.6619 0.6634 0.9712; 0.8410 0.9208 0.9636"}}, "notes_on_the_results": {"doubts": ["The search for electronic states lowered the wurtzite phase by 0.09 eV a cell in HSE06. The lower energy is used, but the atoms weren't relaxed again in that state.", "In the wurtzite phase our DFT code warned of changed_order and unconfirmed_state.", "In r²SCAN+rVV10 the wurtzite phase has almost no gap, for which these k-points are few.", "In PBEsol, the top of the route by the layered hexagonal structure didn't settle, so it has no value there.", "On the route by the layered hexagonal structure none of HSE06's inner points lies above the start, so it's given no barrier.", "The structure found as the top of the route by the layered hexagonal structure lies no higher than an end of its path in LDA (4.0 meV per formula unit), so it's no top there, and isn't given as a barrier.", "In PBEsol the band by the layered hexagonal structure settled on another way than in r²SCAN+rVV10, so its top isn't counted as this route's barrier.", "In LDA the band by the layered hexagonal structure settled on another way than in r²SCAN+rVV10, so its top (4.0 meV per formula unit) isn't counted as this route's barrier.", "In images of the route by the layered hexagonal structure, our DFT code warned of changed_order, lost_moment, lower_energy_magnetic_state, misaligned_moment, saddle_point and unconfirmed_state.", "The search for electronic states lowered the top of the route by the layered hexagonal structure by 0.31 eV a cell in LDA. The lower energy is used, but the atoms weren't relaxed again in that state.", "In the top of the route by the layered hexagonal structure our DFT code warned of changed_order and unconfirmed_state.", "In r²SCAN+rVV10 the top of the route by the layered hexagonal structure has almost no gap, for which these k-points are few.", "A force of 0.19 eV/Å is left in the free path's top.", "The structure found as the free path's top lies no higher than an end of its path in r²SCAN+rVV10 (-2.8 meV per formula unit) and HSE06 (-34.3 meV per formula unit), so no barrier is given.", "r²SCAN+rVV10 found no saddle near the free path's top, which was only relaxed across PET-MAD's path, and wasn't relaxed in other functionals.", "The free path's top lies at 0.56 eV a cell in PET-MAD and -0.38 in r²SCAN+rVV10, where an atom has moved 1.53 Å from the path. So the search is a poor guide here, and it wasn't tested that this saddle still joins the two states.", "In r²SCAN+rVV10 the free path's top has almost no gap, for which these k-points are few."]}, "run_times": ["one route's r²SCAN+rVV10 relaxations and elastic bands in our DFT code, with starts and steps from PET-MAD (96 atoms): 5,189 s on 4 vCPUs (AMD EPYC).", "a search for paths with PET-MAD, and its r²SCAN+rVV10 saddles in our DFT code (96 atoms): 3,199 s on 8 vCPUs (AMD EPYC).", "a search for paths with PET-MAD, and its r²SCAN+rVV10 saddles in our DFT code: 3,255 s on 16 vCPUs (AMD EPYC).", "r²SCAN+rVV10 single points in our DFT code, with a search for lower electronic states and Bader charges (96 atoms): 1,078 s on 8 vCPUs (AMD EPYC).", "the phases, bands and saddle relaxed again in r²SCAN, in our DFT code, with steps from PET-MAD (96 atoms): 1,959 s on 4 vCPUs (AMD EPYC).", "r²SCAN single points in our DFT code, with a search for lower electronic states (96 atoms): 1,124 s on 8 vCPUs (AMD EPYC).", "the phases, bands and saddle relaxed again in PBEsol, in our DFT code, with steps from PET-MAD (96 atoms): 8,651 s on 8 vCPUs (AMD EPYC).", "PBEsol single points in our DFT code, with a search for lower electronic states (96 atoms): 641 s on 16 vCPUs (AMD EPYC).", "the phases, bands and saddle relaxed again in LDA, in our DFT code, with steps from PET-MAD (96 atoms): 11,663 s on 8 vCPUs (AMD EPYC).", "LDA single points in our DFT code, with a search for lower electronic states (96 atoms): 930 s on 16 vCPUs (AMD EPYC).", "HSE06 single points in our DFT code, with a search for lower electronic states (96 atoms): 210 s on one H200.", "r²SCAN+rVV10 single points in our DFT code, with a search for lower electronic states and Berry phases (96 atoms): 1,482 s on 8 vCPUs (AMD EPYC).", "r²SCAN single points in our DFT code, with a search for lower electronic states and Berry phases (96 atoms): 1,798 s on 8 vCPUs (AMD EPYC).", "PBEsol single points in our DFT code, with a search for lower electronic states and Berry phases (96 atoms): 1,447 s on 16 vCPUs (AMD EPYC).", "LDA single points in our DFT code, with a search for lower electronic states and Berry phases (96 atoms): 2,255 s on 16 vCPUs (AMD EPYC).", "HSE06 single points in our DFT code, with a search for lower electronic states (96 atoms): 399 s on one H100."]}